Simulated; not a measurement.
{"formula": "ZnCo2F6", "space_group": "P-31m", "property": "infrared spectrum", "method": {"name": "r²SCAN+U (U = 2.3 eV on Co), from the harmonic vibrations at Γ and the Born charges, with those charges from Berry phases, and with the electronic permittivity in HSE06", "program": "dft", "known_error": "In our tests of r²SCAN on 200 measured infrared and Raman lines of 41 crystals, half of the frequencies were within 1.6% and nine in ten within 7%, soft ones worst, but no intensity was compared with a measurement; none of those tests was on a magnet."}, "notes": ["In our tests HSE06's electronic permittivity was 5% below the measured one in MnO, and 7 to 25% below PBEsol+U's in four oxides.", "By symmetry, the optical modes are 2A1g + 4Eg, seen in Raman spectra alone; 3A2u + 4Eu, seen in infrared spectra alone; and A1u + 2A2g, seen in neither.", "Only a few kinds of bond are examined in naming a mode's motion, so it may also stretch others.", "The lines are at their harmonic, transverse frequencies. Stability away from Γ wasn't calculated. Intensities are areas, averaged over directions and for a mole of the formula as it's written. A relative one has the largest as 100, and is null where symmetry forbids the line. Brackets give the direction of the field that is absorbed. Only the main shares of the kinetic energy are given.", "The remaining notes are on the crystal's structure and ground state.", "In our tests on five chlorides and bromides, the gap in r²SCAN with a U was up to 1.5 eV too narrow. We have tested no fluoride, whose gap may be several eV too narrow.", "r²SCAN+U can choose the wrong magnetic order, or give one to a crystal that really has none."], "structure": {"cell": {"a": 5.189, "c": 4.392}, "sites": [["Zn", "1a", 0, 0, 0], ["Co", "2d", "1/3", "2/3", 0.5], ["F", "6k", 0.3304, 0, 0.2562]], "relaxed_in": "r²SCAN+U (U = 2.3 eV on Co)", "starting_structure": "a calculated one from the Alexandria database"}, "values": {"infrared_active_lines": 7, "strongest_line_cm-1": 378, "its_intensity_km_per_mol": 868, "total_intensity_km_per_mol": 2015, "highest_polar_longitudinal_frequency_cm-1": 516, "lines": [{"frequency_cm-1": 91, "symmetry": "A2g", "relative_intensity": null, "raman_active": false, "kinetic_energy": "Co 82%, F 18%"}, {"frequency_cm-1": 135, "symmetry": "A2u (∥ c)", "relative_intensity": 19, "raman_active": false, "kinetic_energy": "F 62%, Zn 38%"}, {"frequency_cm-1": 181, "symmetry": "Eg", "relative_intensity": null, "raman_active": true, "kinetic_energy": "F 87%"}, {"frequency_cm-1": 207, "symmetry": "Eu (⊥ c)", "relative_intensity": 19, "raman_active": false, "kinetic_energy": "Zn 74%, F 15%"}, {"frequency_cm-1": 218, "symmetry": "Eu (⊥ c)", "relative_intensity": 11, "raman_active": false, "kinetic_energy": "F 82%, Co 17%"}, {"frequency_cm-1": 237, "symmetry": "A2u (∥ c)", "relative_intensity": 0, "raman_active": false, "kinetic_energy": "Co 41%, Zn 39%, F 20%"}, {"frequency_cm-1": 248, "symmetry": "Eg", "relative_intensity": null, "raman_active": true, "kinetic_energy": "Co 61%, F 39%"}, {"frequency_cm-1": 289, "symmetry": "A1g", "relative_intensity": null, "raman_active": true, "kinetic_energy": "F 100%"}, {"frequency_cm-1": 302, "symmetry": "Eg", "relative_intensity": null, "raman_active": true, "kinetic_energy": "F 99%", "motion": "stretches Co–F"}, {"frequency_cm-1": 333, "symmetry": "A2g", "relative_intensity": null, "raman_active": false, "kinetic_energy": "F 82%, Co 18%", "motion": "stretches Co–F"}, {"frequency_cm-1": 346, "symmetry": "Eu (⊥ c)", "relative_intensity": 30, "raman_active": false, "kinetic_energy": "F 84%, Co 15%", "motion": "stretches Co–F"}, {"frequency_cm-1": 362, "symmetry": "A2u (∥ c)", "relative_intensity": 53, "raman_active": false, "kinetic_energy": "F 80%, Co 18%", "motion": "stretches Co–F and Zn–F"}, {"frequency_cm-1": 378, "symmetry": "Eu (⊥ c)", "relative_intensity": 100, "raman_active": false, "kinetic_energy": "F 80%, Co 18%", "motion": "stretches Co–F and Zn–F"}, {"frequency_cm-1": 382, "symmetry": "Eg", "relative_intensity": null, "raman_active": true, "kinetic_energy": "F 76%, Co 24%", "motion": "stretches Co–F"}, {"frequency_cm-1": 413, "symmetry": "A1u", "relative_intensity": null, "raman_active": false, "kinetic_energy": "F 100%", "motion": "stretches Co–F"}, {"frequency_cm-1": 493, "symmetry": "A1g", "relative_intensity": null, "raman_active": true, "kinetic_energy": "F 100%", "motion": "stretches Zn–F and Co–F"}]}, "ground_state": {"method": "r²SCAN+U", "program": "dft", "energy_above_hull_meV_per_atom": 34, "magnetic_order": "antiferromagnetic"}, "notes_on_the_results": {"notes": ["The Born charges, as means over directions and each element's atoms, are 2.41 for Zn, 2.17 for Co and −1.13 for F. A line's dipole needn't follow from the mean Born charges, since their principal values run from −1.52 to −0.67 for F."]}, "run_times": {"this_property": ["r²SCAN+U finite-difference Γ-point phonons with their ground state (18 atoms, 48 k-points, spin-polarised): 3.9 min on 16 vCPUs (Intel Xeon).", "r²SCAN+U single point with Berry-phase polarisation (18 atoms, 75 k-points, spin-polarised): 20 s on 4 vCPUs (Intel Xeon).", "r²SCAN+U single point with Berry-phase polarisation, 6 runs (18 atoms, 75 k-points, spin-polarised): 15 to 23 s each on 16 vCPUs, summing to 1.9 min.", "HSE06 single point (18 atoms, 18 k-points, spin-polarised): 50 s on 16 vCPUs (Intel Xeon).", "HSE06 DFPT permittivity and Born charges with their ground state (18 atoms, 18 k-points, further k-points of its own for the field's response, spin-polarised): 2.3 min on 16 vCPUs (Intel Xeon).", "Together these used 2.4 vCPU-hours."]}}